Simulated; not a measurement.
{"formula": "Sr2MgPt2Sn3", "space_group": "Cm", "property": "plasma frequency and Fermi velocity", "method": {"name": "r²SCAN", "program": "The DFT code and BoltzTraP2 26.3.1", "known_error": "In our tests on 28 metals, its plasma frequencies missed the measured ones by 13% in the median and were mostly too high, most of all in the magnets Fe and FeSn, at 1.7 and 2.6 times the measured."}, "notes": ["BoltzTraP2 interpolated the bands from 760 irreducible k-points. The sums over the Fermi surface are at 300 K, without spin–orbit coupling. The plasma frequency is Drude's, unscreened. All electrons are taken to have one mean free path λ, which isn't calculated. Correlations that make electrons heavier are left out."], "structure": {"cell": {"a": 11.552, "b": 4.448, "c": 7.654, "beta": 91.08}, "sites": [["Sr", "2a", 0, 0, 0], ["Sr", "2a", 0.1211, 0, 0.4959], ["Mg", "2a", 0.3892, 0, 0.3033], ["Pt", "2a", 0.2789, 0, 0.9876], ["Pt", "2a", 0.847, 0, 0.5009], ["Sn", "2a", 0.4131, 0, 0.6918], ["Sn", "2a", 0.7109, 0, 0.7961], ["Sn", "2a", 0.7157, 0, 0.1948]], "relaxed_in": "r²SCAN", "starting_structure": "a calculated one from the Open Quantum Materials Database"}, "values": {"plasma_frequency_eV": 3.46, "rms_fermi_velocity_1e5_m_per_s": 5.6, "resistivity_times_mean_free_path_1e-16_ohm_m2": 25.4, "lowest_plasma_frequency_eV": 2.87, "highest_plasma_frequency_eV": 4.36, "resistivity_times_mean_free_path_along_best_axis_1e-16_ohm_m2": 16.2, "resistivity_times_mean_free_path_along_worst_axis_1e-16_ohm_m2": 39.2}, "ground_state": {"method": "r²SCAN", "program": "dft", "energy_above_hull_meV_per_atom": 24, "magnetic_order": "none"}, "notes_on_the_results": {"notes": ["The plasma frequency is 4.36 eV along b, 2.95 at 4° from [101] and 2.87 at 27° from [10−1], with a root mean square of 3.46. On their own k-mesh, these sums have 0.36 states per eV and atom at the Fermi level.", "The resistivity times λ is 16.2 × 10⁻¹⁶ Ω m² along b, 32.8 along a and 39.2 normal to the ab plane, with a harmonic mean of 25.4."]}, "run_times": {"this_property": ["r²SCAN single point with band energies, 5 runs (8 atoms, 225 k-points): from 14 s (bands at 112 k-points) to 38 s (bands at 760 k-points) on 16 vCPUs (AMD EPYC), summing to 2.1 min.", "BoltzTraP2, band interpolation and Boltzmann transport, 3 runs (8 atoms, 5 bands): from 7 s (112 irreducible k-points) to 10 s (760 irreducible k-points) on 4 vCPUs (AMD EPYC), summing to 24 s.", "Together these used 35 vCPU-minutes."]}}